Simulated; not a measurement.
{"formula": "CdSb", "space_group": "Pbca", "property": "the band gap as a Kohn–Sham gap plus an explicit derivative discontinuity", "method": {"name": "the GLLB-SC potential, starting from the crystal as relaxed in r²SCAN+rVV10", "program": "GPAW 26.7.0", "run_in": "GLLB-SC", "in_general": "Kuisma and colleagues' potential (2010) models exact exchange, and jumps when an electron is added. It runs self-consistently on the ground state's structure, in any antiferromagnetic order, without spin–orbit coupling. Against measured gaps (Tran and Blaha's list, 2017), at measured cells, ours err by 0.35 eV without bias for 29 common s–p semiconductors. They average 0.8 eV too high for 19 wide-gap insulators, and 0.9 too low for four copper(I) compounds. GPAW gives the levels and the discontinuity, and our own scripts find the band edges. Any check in JDFTx uses pseudopotentials from an atomic solver of our own, since it can't read GPAW's files."}, "structure": {"cell": {"a": 6.495, "b": 8.283, "c": 8.573}, "sites": [["Cd", "8c", 0.0457, 0.1207, 0.1334], ["Sb", "8c", 0.1398, 0.574, 0.8966]], "relaxed_in": "r²SCAN+rVV10", "starting_structure": "a measured one from the Crystallography Open Database"}, "values": {"band_gap_in_GLLB-SC_in_eV": 0.21, "excess_of_the_least_direct_gap_over_the_band_gap_in_GLLB-SC_in_eV": 0.21}, "notes_on_the_results": {"notes": ["Band gap in GLLB-SC, by GPAW, on the structure that r²SCAN+rVV10 gave: 0.21 eV, indirect, from a point near k = (0.43, 0, 0) to a point near k = (0, 0, 0.36). The least direct gap is 0.42 eV, at a point near k = (0.47, 0, 0). Here k is in the reciprocal axes of the conventional cell.", "The Kohn–Sham levels lie 0.15 eV apart, and the derivative discontinuity raises the empty ones by 0.06 eV.", "Band gap in r²SCAN+rVV10 itself, by our DFT code in the ground state: 0.33 eV, indirect, from a point near k = (0.43, 0, 0) to a point near k = (0.28, 0.23, 0.13)."]}, "run_times": {"this_calculation": ["GPAW, GLLB-SC ground state and band-edge search (16 atoms, 54 k-points): 13 min on 16 vCPUs (Intel Xeon)."]}}